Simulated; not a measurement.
{"formula": "C18H30Ag6N4O18S2", "space_group": "P-1", "property": "electric field gradients and quadrupole couplings", "method": {"name": "r²SCAN+rVV10", "program": "dft", "known_error": "In our tests on 74 crystals, 83 quadrupole couplings of various elements lay typically 10% from the measured ones, and within 25% four times in five, though small ones can be far off."}, "notes": ["The gradients are for atoms at rest. Vzz is the tensor's principal value of largest size. A coupling is the size of eQVzz/h, for the isotope's tabulated quadrupole moment Q (Stone, IAEA, INDC(NDS)-0833, 2021). A site's number counts its element's sites in the structure's order.", "Our tests had no ²H, and no ¹⁴N in a molecule. Where water or a CH₃, NH₃ or NH₄ group turns, a measured coupling is an average, and can be far smaller.", "The remaining notes are on the crystal's structure and ground state.", "r²SCAN+rVV10 puts Cu's and Ag's filled d levels too high, so such a compound's gap is typically 0.6 to 1.1 eV too narrow, and can close."], "caution": "Some of these results are doubtful; see the notes after them.", "structure": {"cell": {"a": 7.446, "b": 8.025, "c": 13.763, "alpha": 78.46, "beta": 73.64, "gamma": 71.24}, "sites": [["Ag", "1a", 0, 0, 0], ["Ag", "1f", 0.5, 0, 0.5], ["Ag", "2i", 0.044, 0.3315, 0.9159], ["Ag", "2i", 0.2442, 0.1223, 0.6761], ["C", "2i", 0.1716, 0.8541, 0.3183], ["C", "2i", 0.272, 0.4522, 0.4967], ["C", "2i", 0.3291, 0.3811, 0.4063], ["C", "2i", 0.3357, 0.8843, 0.3519], ["C", "2i", 0.3436, 0.7198, 0.0809], ["C", "2i", 0.3508, 0.5788, 0.6253], ["C", "2i", 0.4029, 0.508, 0.531], ["C", "2i", 0.4519, 0.3524, 0.9012], ["C", "2i", 0.4816, 0.634, 0.6551], ["O", "2i", 0.0179, 0.2465, 0.3433], ["O", "2i", 0.0623, 0.4388, 0.7176], ["O", "2i", 0.1233, 0.641, 0.8051], ["O", "2i", 0.2331, 0.9108, 0.8391], ["O", "2i", 0.2574, 0.6021, 0.0878], ["O", "2i", 0.2745, 0.8828, 0.0626], ["O", "2i", 0.3014, 0.9204, 0.4413], ["O", "2i", 0.3827, 0.2461, 0.1485], ["O", "2i", 0.4939, 0.8702, 0.2852], ["N", "2i", 0.0172, 0.1116, 0.6081], ["N", "2i", 0.3387, 0.2236, 0.9332], ["H", "2i", 0.0072, 0.1937, 0.5419], ["H", "2i", 0.052, 0.987, 0.5888], ["H", "2i", 0.1258, 0.4645, 0.5433], ["H", "2i", 0.1566, 0.9393, 0.2468], ["H", "2i", 0.1878, 0.8153, 0.8285], ["H", "2i", 0.2159, 0.7175, 0.301], ["H", "2i", 0.2278, 0.3383, 0.3808], ["H", "2i", 0.2861, 0.2172, 0.2077], ["H", "2i", 0.3681, 0.8558, 0.846], ["H", "2i", 0.3376, 0.3755, 0.1318], ["H", "2i", 0.3413, 0.1704, 1.0067], ["H", "2i", 0.375, 0.4697, 0.9404], ["H", "2i", 0.4052, 0.1225, 0.8894], ["H", "2i", 0.441, 0.6878, 0.7266], ["H", "2i", 0.4648, 0.3948, 0.8197], ["S", "2i", 0.1123, 0.6048, 0.7068]], "relaxed_in": "r²SCAN+rVV10", "starting_structure": "a measured one from the Crystallography Open Database"}, "values": {"sites": {"Ag1": {"Vzz_1e21_V_per_m2": 14.6, "asymmetry": 0.41}, "Ag2": {"Vzz_1e21_V_per_m2": -15.1, "asymmetry": 0.32}, "Ag3": {"Vzz_1e21_V_per_m2": -18.7, "asymmetry": 0.44}, "Ag4": {"Vzz_1e21_V_per_m2": -16.1, "asymmetry": 0.47}, "C1": {"Vzz_1e21_V_per_m2": 2.52, "asymmetry": 0.41}, "C2": {"Vzz_1e21_V_per_m2": 3.12, "asymmetry": 0.28}, "C3": {"Vzz_1e21_V_per_m2": 3.45, "asymmetry": 0.2}, "C4": {"Vzz_1e21_V_per_m2": 3.91, "asymmetry": 0.42}, "C5": {"Vzz_1e21_V_per_m2": 3.89, "asymmetry": 0.5}, "C6": {"Vzz_1e21_V_per_m2": -2.11, "asymmetry": 0.35}, "C7": {"Vzz_1e21_V_per_m2": 2.5, "asymmetry": 0.31}, "C8": {"Vzz_1e21_V_per_m2": 2.63, "asymmetry": 0.4}, "C9": {"Vzz_1e21_V_per_m2": 3.33, "asymmetry": 0.12}, "O1": {"Vzz_1e21_V_per_m2": 11.9, "asymmetry": 0.19, "isotope": "17O", "quadrupole_coupling_size_MHz": 7.37, "highest_NQR_line_MHz": 2.19}, "O2": {"Vzz_1e21_V_per_m2": 12.4, "asymmetry": 0.12, "isotope": "17O", "quadrupole_coupling_size_MHz": 7.7, "highest_NQR_line_MHz": 2.3}, "O3": {"Vzz_1e21_V_per_m2": 12.3, "asymmetry": 0.15, "isotope": "17O", "quadrupole_coupling_size_MHz": 7.64, "highest_NQR_line_MHz": 2.28}, "O4": {"Vzz_1e21_V_per_m2": -11.6, "asymmetry": 0.93, "isotope": "17O", "quadrupole_coupling_size_MHz": 7.18, "highest_NQR_line_MHz": 1.92}, "O5": {"Vzz_1e21_V_per_m2": 10.7, "asymmetry": 0.67, "isotope": "17O", "quadrupole_coupling_size_MHz": 6.61, "highest_NQR_line_MHz": 1.85}, "O6": {"Vzz_1e21_V_per_m2": -11.8, "asymmetry": 0.54, "isotope": "17O", "quadrupole_coupling_size_MHz": 7.3, "highest_NQR_line_MHz": 2.08}, "O7": {"Vzz_1e21_V_per_m2": -10.6, "asymmetry": 0.9, "isotope": "17O", "quadrupole_coupling_size_MHz": 6.55, "highest_NQR_line_MHz": 1.76}, "O8": {"Vzz_1e21_V_per_m2": -14.1, "asymmetry": 0.83, "isotope": "17O", "quadrupole_coupling_size_MHz": 8.72, "highest_NQR_line_MHz": 2.37}, "O9": {"Vzz_1e21_V_per_m2": -10.1, "asymmetry": 0.97, "isotope": "17O", "quadrupole_coupling_size_MHz": 6.25, "highest_NQR_line_MHz": 1.66}, "N1": {"Vzz_1e21_V_per_m2": -5.92, "asymmetry": 0.48, "Vzz_axis": "at 61° to the line to its nearest atom, an H", "isotope": "14N", "quadrupole_coupling_size_MHz": 2.93, "highest_NQR_line_MHz": 2.54}, "N2": {"Vzz_1e21_V_per_m2": -5.46, "asymmetry": 0.53, "Vzz_axis": "at 64° to the line to its nearest atom, an H", "isotope": "14N", "quadrupole_coupling_size_MHz": 2.7, "highest_NQR_line_MHz": 2.38}, "H1": {"Vzz_1e21_V_per_m2": 3.52, "asymmetry": 0.1, "isotope": "2H", "quadrupole_coupling_size_MHz": 0.243, "highest_NQR_line_MHz": 0.188}, "H2": {"Vzz_1e21_V_per_m2": 3.31, "asymmetry": 0.07, "isotope": "2H", "quadrupole_coupling_size_MHz": 0.229, "highest_NQR_line_MHz": 0.176}, "H3": {"Vzz_1e21_V_per_m2": 2.84, "asymmetry": 0.08, "isotope": "2H", "quadrupole_coupling_size_MHz": 0.196, "highest_NQR_line_MHz": 0.151}, "H4": {"Vzz_1e21_V_per_m2": 2.68, "asymmetry": 0.07, "isotope": "2H", "quadrupole_coupling_size_MHz": 0.185, "highest_NQR_line_MHz": 0.142}, "H5": {"Vzz_1e21_V_per_m2": 3.41, "asymmetry": 0.11, "isotope": "2H", "quadrupole_coupling_size_MHz": 0.235, "highest_NQR_line_MHz": 0.183}, "H6": {"Vzz_1e21_V_per_m2": 2.7, "asymmetry": 0.07, "isotope": "2H", "quadrupole_coupling_size_MHz": 0.186, "highest_NQR_line_MHz": 0.143}, "H7": {"Vzz_1e21_V_per_m2": 2.7, "asymmetry": 0.07, "isotope": "2H", "quadrupole_coupling_size_MHz": 0.187, "highest_NQR_line_MHz": 0.143}, "H8": {"Vzz_1e21_V_per_m2": 4.17, "asymmetry": 0.11, "isotope": "2H", "quadrupole_coupling_size_MHz": 0.288, "highest_NQR_line_MHz": 0.224}, "H9": {"Vzz_1e21_V_per_m2": 3.31, "asymmetry": 0.12, "isotope": "2H", "quadrupole_coupling_size_MHz": 0.229, "highest_NQR_line_MHz": 0.178}, "H10": {"Vzz_1e21_V_per_m2": 3.28, "asymmetry": 0.13, "isotope": "2H", "quadrupole_coupling_size_MHz": 0.227, "highest_NQR_line_MHz": 0.178}, "H11": {"Vzz_1e21_V_per_m2": 3.32, "asymmetry": 0.08, "isotope": "2H", "quadrupole_coupling_size_MHz": 0.229, "highest_NQR_line_MHz": 0.177}, "H12": {"Vzz_1e21_V_per_m2": 2.67, "asymmetry": 0.08, "isotope": "2H", "quadrupole_coupling_size_MHz": 0.185, "highest_NQR_line_MHz": 0.142}, "H13": {"Vzz_1e21_V_per_m2": 3.42, "asymmetry": 0.09, "isotope": "2H", "quadrupole_coupling_size_MHz": 0.237, "highest_NQR_line_MHz": 0.183}, "H14": {"Vzz_1e21_V_per_m2": 2.9, "asymmetry": 0.05, "isotope": "2H", "quadrupole_coupling_size_MHz": 0.2, "highest_NQR_line_MHz": 0.153}, "H15": {"Vzz_1e21_V_per_m2": 2.72, "asymmetry": 0.07, "isotope": "2H", "quadrupole_coupling_size_MHz": 0.188, "highest_NQR_line_MHz": 0.144}, "S": {"Vzz_1e21_V_per_m2": -0.57, "asymmetry": 0.83, "isotope": "33S", "quadrupole_coupling_size_MHz": 0.963, "highest_NQR_line_MHz": 0.534}}}, "ground_state": {"method": "r²SCAN+rVV10", "program": "dft", "energy_above_hull_meV_per_atom": 190, "magnetic_order": "none"}, "notes_on_the_results": {"notes": ["By Löwdin's projections, N1's p orbital along the axis of Vzz holds 1.66 electrons, and the two across it 1.28 each on average; N2's p orbital along the axis of Vzz holds 1.64 electrons, and the two across it 1.28 each on average. These counts move charge from anions to cations, so they compare only between sites with like neighbours, and to about 0.03 electron. In our tests such counts followed large changes of a gradient, but not always those of about 10%.", "Where the asymmetry is near 1, Vzz's sign and axis say little.", "The remaining notes are on the crystal's structure and ground state.", "Its volume ends 5% smaller than in the measured structure from which it began."]}, "run_times": {"this_property": ["r²SCAN+rVV10 single point with electric field gradients (78 atoms, 75 k-points): 53 s on 16 vCPUs (AMD EPYC).", "r²SCAN+rVV10 single point (78 atoms, 75 k-points): 84 s on 16 vCPUs (AMD EPYC).", "Together these used 37 vCPU-minutes."]}}